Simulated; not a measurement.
{"subject": "A step of wet etching: the Si–N bond of SiF₃–N(SiH₃)₂, attacked in water by H₂SO₄, with 3 further water molecules", "context": "The cluster is a free molecule that stands for one site of silicon nitride, with no lattice to hold it. The etchant is met in hot sulfuric acid. Clusters and etchants are crossed systematically, so this needn't be a workable etch, and one step's rate isn't a film's etch rate.", "cluster_smiles": "F[Si:1](F)(F)[N:2]([SiH3])[SiH3]", "etchant_smiles": "[OH:3]S(O)(=O)=O", "numbered_atoms": "1 is the centre, 2 leaves it, and 3 or an atom like it attacks. Protons on N, O, S and halogens are free to move, so the names are of the starting forms.", "total_charge": 0, "method": {"search": "A learned potential (OrbMol-v2), with a correction for the solvent that we fitted to DFT, searched at random for the complexes, intermediates and saddles, with protons passing directly or by way of the other molecules. It kept only paths on which the named etchant breaks the named bond, though a water may bind the centre too, and which leave the cluster's other bonds whole. So an attack by another of the molecules, on another bond or on a capping group may be faster. Most of that search ran on a quicker network that we taught to copy the potential, which then refined the lowest. All structures are closed shells, so no path by way of radicals, or of the solid's own electrons and holes, was searched.", "structures_and_vibrations": "B3LYP-D4 in PySCF, in a C-PCM continuum of water with SMD's radii (but at least 2 Å for metals), then converged the lowest candidates, followed each saddle downhill to both its ends by relaxations in short steps, and gave the vibrations, by differences of its forces. Its basis is def2-SVP on H to F, and def2-TZVP on heavier atoms without the main groups' f functions, with diffuse functions on N, chalcogens and halogens. Every structure, vibration and energy here is from DFT or beyond. ", "energies": "Final energies are single points by PySCF, in the def2-TZVPD basis with density fitting, in SMD's continuum of water at 25 °C, with SMD18's radii for Br and I and at least 2 Å for each metal. Elements past Kr have def2's scalar-relativistic core potentials, and there is no other relativity, no spin–orbit coupling and no counterpoise correction. The second continuum is C-PCM, with 1.2 times the van der Waals radii (1.32 Å for H, and at least 2.4 Å for metals) and no surface tensions. The values in a vacuum are on the same structures. There most ions with two or more negative charges don't bind their last electrons, which only the basis holds in. CCSD(T) is a composite estimate of its basis limit in a vacuum, with ωB97M-V's solvation energy added: Hartree–Fock in quadruple zeta, MP2's correlation extrapolated from triple and quadruple zeta (both by PySCF), and Psi4's DLPNO-CCSD(T) less its local MP2 in triple zeta, with its normal cut-offs, but for a tight one on pairs and looser ones on triples. The bases are jun-cc-pV(n+d)Z for H, B to F and Al to Cl, cc-pwCVnZ for the d block, and aug-cc-pwCVnZ less its highest diffuse shell for the heavier p block, with core potentials from Cu on. The d block's outer cores and the heavier p block's d shells are correlated, and other cores are frozen. On 14 small reactions of ours, the local approximation was 0.014 eV (0.6% of their mean size) from canonical CCSD(T) on average, and at most 0.04 eV (3%), and bound every complex a little too weakly.", "charges_and_bond_orders": "Charges, Wiberg's bond orders (both in intrinsic atomic orbitals) and frontier levels are ωB97M-V's in SMD. Atoms are numbered by their lines in that point's own structure, and angles are in degrees.", "free_energies": "A free energy adds to each method's energy the zero-point and thermal terms of a rigid rotor and harmonic oscillator, with Grimme's free-rotor entropy for soft modes, at 1 mol/L. Each state is the lowest arrangement that was found for it, with no symmetry number or entropy of conformers, so values are for one bond. Changes of conformer and of hydrogen bonds, the moves of protons away from an intermediate's centre or within the reactants' and products' complexes, and a metal's uptake of water are all taken to be fast.", "barriers_and_rates": "The barrier is the largest rise in free energy along the path, from the separate reactants, their complex, or any intermediate that is reached before that rise's top. B3LYP-D4, with estimated thermal terms, judges which minima off the path are so reached. But where such a minimum seemed deep enough to raise the barrier, and its way in lay within about 30 kJ/mol of that top, ωB97M-V at 25 °C settles it for all methods. Every method's barrier is along the path that is lowest by ωB97M-V, which needn't be its own lowest. Rates are Eyring's, with no tunnelling or recrossing. The continuum is that of pure water at 25 °C at every temperature, which is a rough stand-in for a hot or concentrated bath, and its own entropy is counted in the energy. Bringing molecules together costs a gas's entropy here, so a barrier from the separate reactants probably grows too fast with temperature, by roughly 15 kJ/mol in 100 K, and these rates give no reliable activation energy."}, "known_errors": "These calculations missed their check against measurements, in every method. On 31 measured rates of molecules in water, ωB97M-V's barriers are 13 kJ/mol (17%) off on average, which is over a hundredfold in rate. It orders 49 of 53 clearly different pairs of molecules' rates rightly, but its differences are about as far off as the measured ones are large. Against 19 etch rates of Si, Ge and their compounds, each taken as one site's barrier, it's 27 kJ/mol (30%) off, and orders only 16 of 21 clear pairs rightly, so it doesn't predict selectivities. Its 22 activation energies are 30 kJ/mol (51%) too low on average. No molecule tested an oxidation, fluoride's attack on Si, or any bond of Si or Ge but Si–O, and nothing tested HfO₂, ZrO₂, a low-k film or any III–V compound but AlN. For Si–N bonds, ωB97M-V's barriers are 38 kJ/mol (40%) too low on average against six etch rates of silicon nitride, and they wrongly make it faster than silica in dilute HF. In our own tests, three new searches in place of the one, with an earlier and less thorough way of following them up, moved 102 barriers by 4 kJ/mol (6%) on average, 13 of them by over 10, and by at most 26. Converging and vibrating the structures again in a triple-zeta basis on every atom moved 21 smaller cases' barriers by 1.2 kJ/mol (1.4%) on average, and by at most 4. The forces leave out the grid's response. Adding it, on a finer grid, moved 34 structures' free energies by 0.3 kJ/mol on average (0.4% of a typical barrier), and by at most 3.", "separate_reactants": {"about": "The zero of every level is the cluster alone at 1 mol/L, and the etchant together with its waters at 1 mol/L, each in the continuum. That leaves out the coming together of HSO₄⁻ and H₃O⁺ from a dilute bath, whose free energy is +21 kJ/mol by ωB97M-V at 1 mol/L, from three waters round each.", "cluster": {"centre": "Si2", "centre's_charge": 2.08, "centre's_neighbours": [{"atoms": "Si2–N5", "group": "N(Si)(Si), which leaves", "length_ang": 1.675, "bond_order": 0.83, "charge": -1.36, "hydrogen_bonds_accepted": 0}, {"atoms": "Si2–F1", "group": "F", "length_ang": 1.591, "bond_order": 0.66, "charge": -0.56, "hydrogen_bonds_accepted": 0, "angle_from_the_leaving_atom": 114}, {"atoms": "Si2–F3", "group": "F", "length_ang": 1.592, "bond_order": 0.65, "charge": -0.56, "hydrogen_bonds_accepted": 0, "angle_from_the_leaving_atom": 110}, {"atoms": "Si2–F4", "group": "F", "length_ang": 1.592, "bond_order": 0.66, "charge": -0.56, "hydrogen_bonds_accepted": 0, "angle_from_the_leaving_atom": 114}], "highest_filled_eV": -10.519, "lowest_empty_eV": 0.73}, "etchant_with_its_waters": {"molecules": "HSO₄⁻ + H₃O⁺ + 2 H₂O", "highest_filled_eV": -10.471, "imaginary_modes_counted_as_real_per_cm": ["7i"]}}, "mechanism": "associative: the centre takes a new group, and the bond breaks afterwards", "lowest_path_found": [{"point": "the reactants' complex", "molecules": "Si₃H₆NF₃ + HSO₄⁻ + H₃O⁺ + 2 H₂O", "free_energy_at_25_C_kJ_per_mol": {"ωB97M-V": 32.9, "PBE0-D3(BJ)": 36.1, "r²SCAN-D4": 32.7, "LC-ωPBE-D3(BJ)": 34.0, "ωB97M-V in C-PCM": 35.6}, "energy_without_thermal_terms_by_ωB97M-V_kJ_per_mol": -26.6, "centre": "Si2", "centre's_charge": 2.04, "centre's_neighbours": [{"atoms": "Si2–N5", "group": "N(Si)(Si), which leaves", "length_ang": 1.679, "bond_order": 0.83, "charge": -1.35, "hydrogen_bonds_accepted": 0}, {"atoms": "Si2–F1", "group": "F", "length_ang": 1.594, "bond_order": 0.65, "charge": -0.56, "hydrogen_bonds_accepted": 0, "angle_from_the_leaving_atom": 117}, {"atoms": "Si2–F3", "group": "F", "length_ang": 1.603, "bond_order": 0.64, "charge": -0.57, "hydrogen_bonds_accepted": 0, "angle_from_the_leaving_atom": 109}, {"atoms": "Si2–F4", "group": "F", "length_ang": 1.587, "bond_order": 0.66, "charge": -0.56, "hydrogen_bonds_accepted": 0, "angle_from_the_leaving_atom": 115}]}, {"point": "held point 1", "what": "No lower saddle was found for this part, in which Si2–O14 forms. In its place this is the structure relaxed with Si2–O14 held apart, from which DFT falls to the bonded side when it's let go.", "force_left_on_that_bond_eV_per_ang": 0.09, "free_energy_at_25_C_kJ_per_mol": {"ωB97M-V": 48.8, "PBE0-D3(BJ)": 53.7, "r²SCAN-D4": 51.0, "LC-ωPBE-D3(BJ)": 52.4, "ωB97M-V in C-PCM": 46.5}, "energy_without_thermal_terms_by_ωB97M-V_kJ_per_mol": -6.8, "centre": "Si2", "centre's_charge": 2.06, "centre's_neighbours": [{"atoms": "Si2–N5", "group": "N(Si)(Si), which leaves", "length_ang": 1.671, "bond_order": 0.85, "charge": -1.35, "hydrogen_bonds_accepted": 0}, {"atoms": "Si2–F1", "group": "F", "length_ang": 1.594, "bond_order": 0.65, "charge": -0.56, "hydrogen_bonds_accepted": 0, "angle_from_the_leaving_atom": 111}, {"atoms": "Si2–F3", "group": "F", "length_ang": 1.604, "bond_order": 0.63, "charge": -0.55, "hydrogen_bonds_accepted": 1, "angle_from_the_leaving_atom": 115}, {"atoms": "Si2–F4", "group": "F", "length_ang": 1.586, "bond_order": 0.67, "charge": -0.56, "hydrogen_bonds_accepted": 0, "angle_from_the_leaving_atom": 114}, {"atoms": "Si2–O14", "group": "OH₂", "length_ang": 3.367, "bond_order": 0, "charge": -0.81, "hydrogen_bonds_accepted": 0, "angle_from_the_leaving_atom": 80}], "other_imaginary_modes_counted_as_real_per_cm": ["6i"]}, {"point": "intermediate 1", "what": "an adduct", "molecules": "Si₃H₈NOF₃ + HSO₄⁻ + H₃O⁺ + H₂O", "free_energy_at_25_C_kJ_per_mol": {"ωB97M-V": 35.5, "PBE0-D3(BJ)": 39.4, "r²SCAN-D4": 35.3, "LC-ωPBE-D3(BJ)": 34.5, "ωB97M-V in C-PCM": 47.2}, "energy_without_thermal_terms_by_ωB97M-V_kJ_per_mol": -39.1, "centre": "Si2", "centre's_charge": 1.98, "centre's_neighbours": [{"atoms": "Si2–N5", "group": "N(Si)(Si), which leaves", "length_ang": 1.723, "bond_order": 0.76, "charge": -1.34, "hydrogen_bonds_accepted": 0}, {"atoms": "Si2–F1", "group": "F", "length_ang": 1.626, "bond_order": 0.62, "charge": -0.59, "hydrogen_bonds_accepted": 0, "angle_from_the_leaving_atom": 121}, {"atoms": "Si2–F3", "group": "F", "length_ang": 1.719, "bond_order": 0.47, "charge": -0.6, "hydrogen_bonds_accepted": 1, "angle_from_the_leaving_atom": 93}, {"atoms": "Si2–F4", "group": "F", "length_ang": 1.684, "bond_order": 0.51, "charge": -0.62, "hydrogen_bonds_accepted": 0, "angle_from_the_leaving_atom": 94}, {"atoms": "Si2–O14", "group": "OH₂", "length_ang": 1.749, "bond_order": 0.54, "charge": -0.7, "hydrogen_bonds_accepted": 0, "angle_from_the_leaving_atom": 123}]}, {"point": "saddle 1", "what": "Between the two ends of its descents, H26 moves from O14 to N5.", "unstable_mode_per_cm": "1011i", "that_mode_mostly_changes": ["N5–H26", "O14–H26"], "free_energy_at_25_C_kJ_per_mol": {"ωB97M-V": 51.4, "PBE0-D3(BJ)": 48.4, "r²SCAN-D4": 41.6, "LC-ωPBE-D3(BJ)": 44.8, "ωB97M-V in C-PCM": 50.7}, "energy_without_thermal_terms_by_ωB97M-V_kJ_per_mol": -6.0, "centre": "Si2", "centre's_charge": 1.99, "centre's_neighbours": [{"atoms": "Si2–N5", "group": "N(Si)(Si), which leaves", "length_ang": 1.793, "bond_order": 0.63, "charge": -1.23, "hydrogen_bonds_accepted": 1}, {"atoms": "Si2–F1", "group": "F", "length_ang": 1.706, "bond_order": 0.48, "charge": -0.6, "hydrogen_bonds_accepted": 1, "angle_from_the_leaving_atom": 90}, {"atoms": "Si2–F3", "group": "F", "length_ang": 1.668, "bond_order": 0.53, "charge": -0.61, "hydrogen_bonds_accepted": 0, "angle_from_the_leaving_atom": 94}, {"atoms": "Si2–F4", "group": "F", "length_ang": 1.62, "bond_order": 0.64, "charge": -0.58, "hydrogen_bonds_accepted": 0, "angle_from_the_leaving_atom": 120}, {"atoms": "Si2–O13", "group": "OH₂", "length_ang": 1.707, "bond_order": 0.6, "charge": -0.72, "hydrogen_bonds_accepted": 0, "angle_from_the_leaving_atom": 118}], "other_changing_bonds": [{"atoms": "N5–H26", "length_ang": 1.31, "bond_order": 0.41}, {"atoms": "O14–H26", "length_ang": 1.221, "bond_order": 0.41}]}, {"point": "intermediate 2", "what": "an adduct", "molecules": "Si₃H₉NOF₃⁺ + HSO₄⁻ + 2 H₂O", "free_energy_at_25_C_kJ_per_mol": {"ωB97M-V": 38.8, "PBE0-D3(BJ)": 39.3, "r²SCAN-D4": 35.4, "LC-ωPBE-D3(BJ)": 34.0, "ωB97M-V in C-PCM": 31.7}, "energy_without_thermal_terms_by_ωB97M-V_kJ_per_mol": -26.2, "centre": "Si2", "centre's_charge": 2.01, "centre's_neighbours": [{"atoms": "Si2–N5", "group": "NH(Si)(Si), which leaves", "length_ang": 1.85, "bond_order": 0.55, "charge": -1.12, "hydrogen_bonds_accepted": 0}, {"atoms": "Si2–F1", "group": "F", "length_ang": 1.672, "bond_order": 0.53, "charge": -0.62, "hydrogen_bonds_accepted": 0, "angle_from_the_leaving_atom": 89}, {"atoms": "Si2–F3", "group": "F", "length_ang": 1.671, "bond_order": 0.53, "charge": -0.61, "hydrogen_bonds_accepted": 0, "angle_from_the_leaving_atom": 90}, {"atoms": "Si2–F4", "group": "F", "length_ang": 1.62, "bond_order": 0.64, "charge": -0.58, "hydrogen_bonds_accepted": 0, "angle_from_the_leaving_atom": 119}, {"atoms": "Si2–O14", "group": "OH₂", "length_ang": 1.691, "bond_order": 0.63, "charge": -0.75, "hydrogen_bonds_accepted": 0, "angle_from_the_leaving_atom": 117}]}, {"point": "saddle 2", "what": "Between the two ends of its descents, H27 moves from O14 to O15.", "unstable_mode_per_cm": "348i", "that_mode_mostly_changes": ["O15–H27", "O14–H27"], "free_energy_at_25_C_kJ_per_mol": {"ωB97M-V": 38.0, "PBE0-D3(BJ)": 37.9, "r²SCAN-D4": 33.7, "LC-ωPBE-D3(BJ)": 32.9, "ωB97M-V in C-PCM": 30.8}, "energy_without_thermal_terms_by_ωB97M-V_kJ_per_mol": -24.4, "note": "By ωB97M-V, with the thermal terms, it lies under a neighbouring minimum, and so is no barrier from that side.", "centre": "Si2", "centre's_charge": 2.0, "centre's_neighbours": [{"atoms": "Si2–N5", "group": "NH(Si)(Si), which leaves", "length_ang": 1.855, "bond_order": 0.54, "charge": -1.12, "hydrogen_bonds_accepted": 0}, {"atoms": "Si2–F1", "group": "F", "length_ang": 1.676, "bond_order": 0.53, "charge": -0.62, "hydrogen_bonds_accepted": 0, "angle_from_the_leaving_atom": 88}, {"atoms": "Si2–F3", "group": "F", "length_ang": 1.674, "bond_order": 0.53, "charge": -0.61, "hydrogen_bonds_accepted": 0, "angle_from_the_leaving_atom": 90}, {"atoms": "Si2–F4", "group": "F", "length_ang": 1.621, "bond_order": 0.63, "charge": -0.58, "hydrogen_bonds_accepted": 0, "angle_from_the_leaving_atom": 120}, {"atoms": "Si2–O14", "group": "OH₂", "length_ang": 1.681, "bond_order": 0.65, "charge": -0.77, "hydrogen_bonds_accepted": 0, "angle_from_the_leaving_atom": 117}], "other_changing_bonds": [{"atoms": "O14–H27", "length_ang": 1.152, "bond_order": 0.46}, {"atoms": "O15–H27", "length_ang": 1.269, "bond_order": 0.36}]}, {"point": "intermediate 3", "what": "an adduct", "molecules": "Si₃H₈NOF₃ + HSO₄⁻ + H₃O⁺ + H₂O", "free_energy_at_25_C_kJ_per_mol": {"ωB97M-V": 23.9, "PBE0-D3(BJ)": 26.3, "r²SCAN-D4": 22.7, "LC-ωPBE-D3(BJ)": 20.3, "ωB97M-V in C-PCM": 27.8}, "energy_without_thermal_terms_by_ωB97M-V_kJ_per_mol": -52.7, "centre": "Si2", "centre's_charge": 2.0, "centre's_neighbours": [{"atoms": "Si2–N5", "group": "NH(Si)(Si), which leaves", "length_ang": 1.967, "bond_order": 0.45, "charge": -1.1, "hydrogen_bonds_accepted": 0}, {"atoms": "Si2–F1", "group": "F", "length_ang": 1.64, "bond_order": 0.57, "charge": -0.57, "hydrogen_bonds_accepted": 1, "angle_from_the_leaving_atom": 87}, {"atoms": "Si2–F3", "group": "F", "length_ang": 1.626, "bond_order": 0.6, "charge": -0.58, "hydrogen_bonds_accepted": 0, "angle_from_the_leaving_atom": 87}, {"atoms": "Si2–F4", "group": "F", "length_ang": 1.66, "bond_order": 0.57, "charge": -0.61, "hydrogen_bonds_accepted": 0, "angle_from_the_leaving_atom": 178}, {"atoms": "Si2–O14", "group": "OH", "length_ang": 1.657, "bond_order": 0.71, "charge": -0.86, "hydrogen_bonds_accepted": 1, "angle_from_the_leaving_atom": 88}]}, {"point": "saddle 3", "what": "Between the two ends of its descents, Si2–O11 forms and H28 moves from O15 to O13.", "unstable_mode_per_cm": "58i", "that_mode_mostly_changes": ["Si2–O11"], "free_energy_at_25_C_kJ_per_mol": {"ωB97M-V": 43.6, "PBE0-D3(BJ)": 51.7, "r²SCAN-D4": 45.0, "LC-ωPBE-D3(BJ)": 42.4, "ωB97M-V in C-PCM": 50.0}, "energy_without_thermal_terms_by_ωB97M-V_kJ_per_mol": -34.5, "centre": "Si2", "centre's_charge": 1.97, "centre's_neighbours": [{"atoms": "Si2–N5", "group": "NH(Si)(Si), which leaves", "length_ang": 1.941, "bond_order": 0.47, "charge": -1.09, "hydrogen_bonds_accepted": 0}, {"atoms": "Si2–F1", "group": "F", "length_ang": 1.661, "bond_order": 0.57, "charge": -0.61, "hydrogen_bonds_accepted": 0, "angle_from_the_leaving_atom": 168}, {"atoms": "Si2–F3", "group": "F", "length_ang": 1.63, "bond_order": 0.58, "charge": -0.59, "hydrogen_bonds_accepted": 0, "angle_from_the_leaving_atom": 94}, {"atoms": "Si2–F4", "group": "F", "length_ang": 1.649, "bond_order": 0.56, "charge": -0.58, "hydrogen_bonds_accepted": 0, "angle_from_the_leaving_atom": 87}, {"atoms": "Si2–O11", "group": "O(S)", "length_ang": 2.708, "bond_order": 0.09, "charge": -0.99, "hydrogen_bonds_accepted": 0, "angle_from_the_leaving_atom": 81}, {"atoms": "Si2–O14", "group": "OH", "length_ang": 1.699, "bond_order": 0.65, "charge": -0.86, "hydrogen_bonds_accepted": 2, "angle_from_the_leaving_atom": 87}], "other_changing_bonds": [{"atoms": "O13–H28", "length_ang": 1.383, "bond_order": 0.28}, {"atoms": "O15–H28", "length_ang": 1.084, "bond_order": 0.55}]}, {"point": "intermediate 4", "what": "an adduct", "molecules": "Si₃H₉NSO₅F₃⁻ + H₃O⁺ + H₂O", "free_energy_at_25_C_kJ_per_mol": {"ωB97M-V": 20.6, "PBE0-D3(BJ)": 31.6, "r²SCAN-D4": 23.9, "LC-ωPBE-D3(BJ)": 17.0, "ωB97M-V in C-PCM": 18.3}, "energy_without_thermal_terms_by_ωB97M-V_kJ_per_mol": -57.3, "centre": "Si2", "centre's_charge": 1.92, "centre's_neighbours": [{"atoms": "Si2–N5", "group": "NH(Si)(Si), which leaves", "length_ang": 1.977, "bond_order": 0.43, "charge": -1.09, "hydrogen_bonds_accepted": 0}, {"atoms": "Si2–F1", "group": "F", "length_ang": 1.671, "bond_order": 0.54, "charge": -0.62, "hydrogen_bonds_accepted": 0, "angle_from_the_leaving_atom": 87}, {"atoms": "Si2–F3", "group": "F", "length_ang": 1.701, "bond_order": 0.51, "charge": -0.6, "hydrogen_bonds_accepted": 1, "angle_from_the_leaving_atom": 175}, {"atoms": "Si2–F4", "group": "F", "length_ang": 1.67, "bond_order": 0.54, "charge": -0.63, "hydrogen_bonds_accepted": 0, "angle_from_the_leaving_atom": 91}, {"atoms": "Si2–O10", "group": "O(S)", "length_ang": 1.861, "bond_order": 0.42, "charge": -0.92, "hydrogen_bonds_accepted": 0, "angle_from_the_leaving_atom": 84}, {"atoms": "Si2–O15", "group": "OH", "length_ang": 1.754, "bond_order": 0.53, "charge": -0.82, "hydrogen_bonds_accepted": 1, "angle_from_the_leaving_atom": 89}]}, {"point": "saddle 4", "what": "Between the two ends of its descents, Si2–N5 breaks.", "unstable_mode_per_cm": "52i", "that_mode_mostly_changes": ["Si2–N5"], "free_energy_at_25_C_kJ_per_mol": {"ωB97M-V": 31.6, "PBE0-D3(BJ)": 43.6, "r²SCAN-D4": 32.1, "LC-ωPBE-D3(BJ)": 35.2, "ωB97M-V in C-PCM": 28.9}, "energy_without_thermal_terms_by_ωB97M-V_kJ_per_mol": -37.1, "centre": "Si2", "centre's_charge": 2.0, "centre's_neighbours": [{"atoms": "Si2–N5", "group": "NH(Si)(Si), which leaves", "length_ang": 2.884, "bond_order": 0.08, "charge": -1.16, "hydrogen_bonds_accepted": 0}, {"atoms": "Si2–F1", "group": "F", "length_ang": 1.622, "bond_order": 0.6, "charge": -0.6, "hydrogen_bonds_accepted": 0, "angle_from_the_leaving_atom": 174}, {"atoms": "Si2–F3", "group": "F", "length_ang": 1.655, "bond_order": 0.56, "charge": -0.61, "hydrogen_bonds_accepted": 0, "angle_from_the_leaving_atom": 83}, {"atoms": "Si2–F4", "group": "F", "length_ang": 1.652, "bond_order": 0.57, "charge": -0.59, "hydrogen_bonds_accepted": 0, "angle_from_the_leaving_atom": 73}, {"atoms": "Si2–O10", "group": "O(S)", "length_ang": 1.818, "bond_order": 0.47, "charge": -0.92, "hydrogen_bonds_accepted": 0, "angle_from_the_leaving_atom": 83}, {"atoms": "Si2–O15", "group": "OH", "length_ang": 1.684, "bond_order": 0.64, "charge": -0.83, "hydrogen_bonds_accepted": 1, "angle_from_the_leaving_atom": 79}]}, {"point": "the products' complex", "molecules": "SiHSO₅F₃²⁻ + Si₂H₈N⁺ + H₃O⁺ + H₂O", "free_energy_at_25_C_kJ_per_mol": {"ωB97M-V": -6.5, "PBE0-D3(BJ)": -1.6, "r²SCAN-D4": -9.1, "LC-ωPBE-D3(BJ)": -7.4, "ωB97M-V in C-PCM": -8.3}, "energy_without_thermal_terms_by_ωB97M-V_kJ_per_mol": -74.4, "centre": "Si2", "centre's_charge": 2.0, "centre's_neighbours": [{"atoms": "Si2–N5", "group": "NH₂(Si)(Si), which leaves", "length_ang": 3.579, "bond_order": 0, "charge": -0.96, "hydrogen_bonds_accepted": 0}, {"atoms": "Si2–F1", "group": "F", "length_ang": 1.71, "bond_order": 0.49, "charge": -0.61, "hydrogen_bonds_accepted": 1}, {"atoms": "Si2–F3", "group": "F", "length_ang": 1.63, "bond_order": 0.61, "charge": -0.59, "hydrogen_bonds_accepted": 0}, {"atoms": "Si2–F4", "group": "F", "length_ang": 1.681, "bond_order": 0.52, "charge": -0.62, "hydrogen_bonds_accepted": 0}, {"atoms": "Si2–O10", "group": "O(S)", "length_ang": 1.698, "bond_order": 0.61, "charge": -0.95, "hydrogen_bonds_accepted": 0}, {"atoms": "Si2–O15", "group": "OH", "length_ang": 1.665, "bond_order": 0.7, "charge": -0.89, "hydrogen_bonds_accepted": 1}]}], "barrier": {"at_25_C_kJ_per_mol": {"ωB97M-V": 51.4, "PBE0-D3(BJ)": 53.7, "r²SCAN-D4": 51.0, "LC-ωPBE-D3(BJ)": 52.4, "ωB97M-V in C-PCM": 50.7}, "range_over_the_methods_kJ_per_mol": 3.0, "that_range_as_percent_of_ωB97M-V's_barrier": 6, "by_ωB97M-V_it_runs": "from the separate reactants to saddle 1", "its_parts_by_ωB97M-V_kJ_per_mol": {"energy_in_a_vacuum": -52.3, "the_continuum": 46.4, "zero_point_energy": -1.9, "thermal_enthalpy": -1.2, "minus_T_times_entropy": 60.5}, "the_same_rise_by_the_structures'_B3LYP-D4_kJ_per_mol": 46.5}, "rates": [{"celsius": 25, "barrier_by_ωB97M-V_kJ_per_mol": 51.4, "log10_of_the_rate_per_second_with_1_mol_per_L_of_etchant_with_its_parts_together": {"ωB97M-V": 3.8, "PBE0-D3(BJ)": 3.4, "r²SCAN-D4": 3.9, "LC-ωPBE-D3(BJ)": 3.6, "ωB97M-V in C-PCM": 3.9}}, {"celsius": 80, "barrier_by_ωB97M-V_kJ_per_mol": 62.9, "log10_of_the_rate_per_second_with_1_mol_per_L_of_etchant_with_its_parts_together": {"ωB97M-V": 3.6, "PBE0-D3(BJ)": 3.4, "r²SCAN-D4": 3.9, "LC-ωPBE-D3(BJ)": 3.7, "ωB97M-V in C-PCM": 3.6}}, {"celsius": 160, "barrier_by_ωB97M-V_kJ_per_mol": 79.6, "log10_of_the_rate_per_second_with_1_mol_per_L_of_etchant_with_its_parts_together": {"ωB97M-V": 3.4, "PBE0-D3(BJ)": 3.0, "r²SCAN-D4": 3.8, "LC-ωPBE-D3(BJ)": 3.8, "ωB97M-V in C-PCM": 3.2}}], "another_path": {"mechanism": "associative: the centre takes a new group, and the bond breaks afterwards", "points": ["the reactants' complex", "held point 1", "intermediate 1", "saddle 1", "intermediate 2", "saddle 2", "intermediate 3", {"point": "saddle 5", "what": "Between the two ends of its descents, Si2–O10 forms and H22 moves from O12 to O15.", "unstable_mode_per_cm": "56i", "that_mode_mostly_changes": ["Si2–O10"], "free_energy_at_25_C_kJ_per_mol": {"ωB97M-V": 47.0, "PBE0-D3(BJ)": 57.0, "r²SCAN-D4": 50.2, "LC-ωPBE-D3(BJ)": 48.7, "ωB97M-V in C-PCM": 47.2}, "energy_without_thermal_terms_by_ωB97M-V_kJ_per_mol": -32.2, "centre": "Si2", "centre's_charge": 1.98, "centre's_neighbours": [{"atoms": "Si2–N5", "group": "NH(Si)(Si), which leaves", "length_ang": 1.947, "bond_order": 0.47, "charge": -1.08, "hydrogen_bonds_accepted": 0}, {"atoms": "Si2–F1", "group": "F", "length_ang": 1.639, "bond_order": 0.58, "charge": -0.57, "hydrogen_bonds_accepted": 1, "angle_from_the_leaving_atom": 88}, {"atoms": "Si2–F3", "group": "F", "length_ang": 1.69, "bond_order": 0.54, "charge": -0.58, "hydrogen_bonds_accepted": 1, "angle_from_the_leaving_atom": 173}, {"atoms": "Si2–F4", "group": "F", "length_ang": 1.622, "bond_order": 0.6, "charge": -0.59, "hydrogen_bonds_accepted": 0, "angle_from_the_leaving_atom": 92}, {"atoms": "Si2–O10", "group": "O(S)", "length_ang": 2.792, "bond_order": 0.07, "charge": -0.99, "hydrogen_bonds_accepted": 0, "angle_from_the_leaving_atom": 82}, {"atoms": "Si2–O15", "group": "OH", "length_ang": 1.674, "bond_order": 0.67, "charge": -0.86, "hydrogen_bonds_accepted": 1, "angle_from_the_leaving_atom": 87}]}, {"point": "intermediate 5", "what": "an adduct", "molecules": "Si₃H₉NSO₅F₃⁻ + H₃O⁺ + H₂O", "free_energy_at_25_C_kJ_per_mol": {"ωB97M-V": 10.7, "PBE0-D3(BJ)": 19.1, "r²SCAN-D4": 14.2, "LC-ωPBE-D3(BJ)": 5.4, "ωB97M-V in C-PCM": 15.4}, "energy_without_thermal_terms_by_ωB97M-V_kJ_per_mol": -69.2, "centre": "Si2", "centre's_charge": 1.93, "centre's_neighbours": [{"atoms": "Si2–N5", "group": "NH(Si)(Si), which leaves", "length_ang": 1.97, "bond_order": 0.44, "charge": -1.09, "hydrogen_bonds_accepted": 0}, {"atoms": "Si2–F1", "group": "F", "length_ang": 1.679, "bond_order": 0.52, "charge": -0.59, "hydrogen_bonds_accepted": 1, "angle_from_the_leaving_atom": 88}, {"atoms": "Si2–F3", "group": "F", "length_ang": 1.66, "bond_order": 0.56, "charge": -0.62, "hydrogen_bonds_accepted": 0, "angle_from_the_leaving_atom": 178}, {"atoms": "Si2–F4", "group": "F", "length_ang": 1.665, "bond_order": 0.54, "charge": -0.62, "hydrogen_bonds_accepted": 0, "angle_from_the_leaving_atom": 88}, {"atoms": "Si2–O10", "group": "O(S)", "length_ang": 1.776, "bond_order": 0.51, "charge": -0.95, "hydrogen_bonds_accepted": 0, "angle_from_the_leaving_atom": 85}, {"atoms": "Si2–O15", "group": "OH₂", "length_ang": 1.886, "bond_order": 0.4, "charge": -0.68, "hydrogen_bonds_accepted": 0, "angle_from_the_leaving_atom": 89}]}, {"point": "saddle 6", "what": "Between the two ends of its descents, Si2–N5 breaks.", "unstable_mode_per_cm": "30i", "that_mode_mostly_changes": ["Si2–N5"], "free_energy_at_25_C_kJ_per_mol": {"ωB97M-V": 34.2, "PBE0-D3(BJ)": 43.3, "r²SCAN-D4": 34.8, "LC-ωPBE-D3(BJ)": 36.9, "ωB97M-V in C-PCM": 43.8}, "energy_without_thermal_terms_by_ωB97M-V_kJ_per_mol": -35.5, "centre": "Si2", "centre's_charge": 2.03, "centre's_neighbours": [{"atoms": "Si2–N5", "group": "NH(Si)(Si), which leaves", "length_ang": 3.255, "bond_order": 0, "charge": -1.19, "hydrogen_bonds_accepted": 0}, {"atoms": "Si2–F1", "group": "F", "length_ang": 1.643, "bond_order": 0.58, "charge": -0.61, "hydrogen_bonds_accepted": 0, "angle_from_the_leaving_atom": 83}, {"atoms": "Si2–F3", "group": "F", "length_ang": 1.614, "bond_order": 0.62, "charge": -0.59, "hydrogen_bonds_accepted": 0, "angle_from_the_leaving_atom": 179}, {"atoms": "Si2–F4", "group": "F", "length_ang": 1.626, "bond_order": 0.6, "charge": -0.58, "hydrogen_bonds_accepted": 0, "angle_from_the_leaving_atom": 71}, {"atoms": "Si2–O11", "group": "O(S)", "length_ang": 1.683, "bond_order": 0.63, "charge": -0.95, "hydrogen_bonds_accepted": 0, "angle_from_the_leaving_atom": 71}, {"atoms": "Si2–O14", "group": "OH₂", "length_ang": 1.848, "bond_order": 0.43, "charge": -0.68, "hydrogen_bonds_accepted": 0, "angle_from_the_leaving_atom": 86}]}, "the products' complex"], "barrier_at_25_C_kJ_per_mol": {"ωB97M-V": 51.4, "PBE0-D3(BJ)": 57.0, "r²SCAN-D4": 51.0, "LC-ωPBE-D3(BJ)": 52.4, "ωB97M-V in C-PCM": 50.7}}, "other_minima": [{"point": "intermediate 6", "what": "an adduct", "molecules": "Si₃H₇NSO₄F₃⁻ + H₃O⁺ + 2 H₂O", "free_energy_at_25_C_kJ_per_mol": {"ωB97M-V": 33.8, "PBE0-D3(BJ)": 39.7, "r²SCAN-D4": 36.8, "LC-ωPBE-D3(BJ)": 35.7, "ωB97M-V in C-PCM": 36.9}, "energy_without_thermal_terms_by_ωB97M-V_kJ_per_mol": -36.6, "centre": "Si2", "centre's_charge": 1.97, "centre's_neighbours": [{"atoms": "Si2–N5", "group": "N(Si)(Si), which leaves", "length_ang": 1.718, "bond_order": 0.77, "charge": -1.34, "hydrogen_bonds_accepted": 0}, {"atoms": "Si2–F1", "group": "F", "length_ang": 1.623, "bond_order": 0.62, "charge": -0.58, "hydrogen_bonds_accepted": 0, "angle_from_the_leaving_atom": 124}, {"atoms": "Si2–F3", "group": "F", "length_ang": 1.646, "bond_order": 0.57, "charge": -0.56, "hydrogen_bonds_accepted": 1, "angle_from_the_leaving_atom": 120}, {"atoms": "Si2–F4", "group": "F", "length_ang": 1.675, "bond_order": 0.53, "charge": -0.61, "hydrogen_bonds_accepted": 0, "angle_from_the_leaving_atom": 95}, {"atoms": "Si2–O10", "group": "O(S)", "length_ang": 1.877, "bond_order": 0.42, "charge": -0.92, "hydrogen_bonds_accepted": 0, "angle_from_the_leaving_atom": 89}]}], "net_reaction": {"about": "That bond's reaction with the neutral reagent, between separate molecules in the continuum with no explicit water, each at 1 mol/L but for water, which is pure. Against eight measured equilibria, ωB97M-V's net reactions are 28 kJ/mol (109%) too favourable for the four in which HF replaces a borate's OH, and 6 (47%) off on average for the rest.", "smiles": "F[Si](F)(F)N([SiH3])[SiH3] + O=S(=O)(O)O >> O=S(=O)(O)O[Si](F)(F)F + [SiH3]N[SiH3]", "free_energy_at_25_C_kJ_per_mol": {"ωB97M-V": 11.4, "PBE0-D3(BJ)": 13.3, "r²SCAN-D4": 6.9, "LC-ωPBE-D3(BJ)": 15.6, "CCSD(T)": 9.1, "ωB97M-V in C-PCM": 6.0}, "energy_without_thermal_terms_by_ωB97M-V_kJ_per_mol": 14.8}, "other_saddles_or_held_points": {"about": "These are the structures' own B3LYP-D4 energies, with no thermal terms, above the reactants' complex. None is on the paths above.", "list": [{"between": ["the products' complex", "an adduct"], "is_a_saddle": true, "energy_kJ_per_mol": 1.0, "changing_bonds_ang": ["Si–N 2.48"]}, {"between": ["intermediate 5", "an adduct"], "is_a_saddle": true, "energy_kJ_per_mol": 1.7, "changing_bonds_ang": ["Si–O 2.77", "O–H 1.07", "O–H 1.42"]}, {"between": ["the reactants' complex", "intermediate 6"], "is_a_saddle": true, "energy_kJ_per_mol": 8.0, "changing_bonds_ang": ["Si–O 2.30"]}, {"between": ["intermediate 3", "an adduct"], "is_a_saddle": true, "energy_kJ_per_mol": 20.4, "changing_bonds_ang": ["Si–O 2.58"]}, {"between": ["intermediate 6", "an adduct"], "is_a_saddle": true, "energy_kJ_per_mol": 26.3, "changing_bonds_ang": ["N–H 1.33", "O–H 1.21"]}, {"between": ["the reactants' complex", "an adduct"], "is_a_saddle": true, "energy_kJ_per_mol": 37.4, "changing_bonds_ang": ["Si–O 1.88", "N–H 1.38", "O–H 1.15"]}]}, "starts_in_the_search": 9048, "series": ["Si–N(SiH₃)₂, with NH₂ or F on the centre, in which what changes is the number of F groups on the centre", "SiF₃ bound to N, in which what changes is the group that leaves", "SiF₃ bound to SiH₃ through a bridge, in which what changes is the bridge", "SiF₃–N(SiH₃)₂ with each etchant"], "structures_ang": {"the separate cluster": ["F -1.927 -1.935 0.408", "Si -1.650 -0.385 0.175", "F -2.467 0.034 -1.125", "F -2.358 0.335 1.406", "N -0.030 0.000 -0.006", "Si 1.137 -0.373 1.275", "Si 0.601 0.782 -1.466", "H 1.771 0.876 1.752", "H 2.174 -1.291 0.753", "H 0.373 -1.018 2.368", "H 2.046 0.982 -1.212", "H 0.401 -0.089 -2.646", "H -0.073 2.082 -1.682"], "the reactants' complex": ["F 1.339 -1.140 0.053", "Si 1.108 -0.875 -1.502", "F 2.458 -1.462 -2.137", "F -0.030 -1.853 -2.017", "N 0.932 0.728 -1.973", "Si -0.574 1.472 -2.535", "Si 2.342 1.800 -2.021", "O -3.039 -0.380 1.488", "S -2.455 -0.870 0.249", "O -1.920 -2.341 0.523", "O -3.379 -1.041 -0.852", "O -1.263 -0.071 -0.126", "O 0.213 0.125 3.503", "O 0.011 -2.341 2.336", "O -0.226 1.553 1.528", "H -1.174 2.345 -1.506", "H -0.172 2.335 -3.677", "H -1.517 0.442 -3.006", "H 3.349 1.279 -1.069", "H 2.918 1.861 -3.384", "H 1.889 3.150 -1.615", "H -0.019 -3.106 2.934", "H -1.205 -2.348 1.233", "H 0.118 -0.803 3.169", "H -0.019 0.964 2.403", "H -0.481 0.241 4.172", "H 0.836 -2.438 1.830", "H 0.619 1.857 1.153", "H -0.660 0.918 0.844"], "held point 1": ["F 2.668 -2.609 1.449", "Si 2.341 -1.831 0.096", "F 0.971 -2.509 -0.388", "F 3.438 -2.279 -0.958", "N 2.266 -0.182 0.353", "Si 1.545 0.453 1.849", "Si 2.871 1.060 -0.757", "O -1.795 -1.898 -0.196", "S -1.837 -0.505 -0.994", "O -1.053 0.447 -0.217", "O -1.294 -0.758 -2.318", "O -3.272 -0.213 -1.005", "O -4.400 1.161 0.898", "O 1.464 -0.795 -2.985", "O -2.237 1.940 1.803", "H 0.938 1.762 1.533", "H 0.539 -0.516 2.333", "H 2.598 0.636 2.875", "H 1.766 1.690 -1.509", "H 3.500 2.092 0.104", "H 3.881 0.475 -1.659", "H -0.875 -2.230 -0.144", "H -1.669 1.482 1.138", "H -3.522 1.565 1.374", "H -4.037 0.584 0.145", "H 0.516 -0.785 -2.745", "H 1.624 -1.702 -3.282", "H -4.856 0.573 1.528", "H -2.079 2.890 1.678"], "intermediate 1": ["F 2.136 -1.707 -2.051", "Si 1.235 -0.745 -1.098", "F 0.475 -2.143 -0.448", "F 1.783 0.627 -1.905", "N 1.809 -0.220 0.439", "Si 1.944 -1.348 1.774", "Si 2.326 1.443 0.639", "O -1.755 -2.872 0.874", "S -2.633 -1.582 0.556", "O -2.004 -0.475 1.292", "O -2.533 -1.366 -0.897", "O -3.952 -1.934 1.012", "O -1.044 2.167 -1.904", "O -0.347 -0.329 -1.719", "O -1.770 1.966 0.571", "H 0.642 -1.631 2.422", "H 2.549 -2.626 1.332", "H 2.841 -0.740 2.786", "H 1.299 2.391 0.148", "H 2.497 1.678 2.094", "H 3.619 1.735 -0.027", "H -0.856 -2.760 0.480", "H -1.850 0.972 0.818", "H -1.754 2.404 -2.524", "H -0.332 2.816 -2.041", "H -1.206 -0.790 -1.411", "H -0.556 0.635 -1.936", "H -1.486 2.067 -0.406", "H -1.077 2.366 1.130"], "saddle 1": ["F -0.369 -1.117 1.289", "Si -1.358 -0.409 0.093", "F -2.346 0.376 -0.998", "F -2.593 -1.331 0.593", "N -0.243 -1.006 -1.178", "Si -0.676 -0.640 -2.896", "Si 0.389 -2.681 -0.888", "O 2.666 0.279 1.666", "S 1.914 0.588 2.885", "O 1.291 -0.796 3.393", "O 2.731 1.021 3.991", "O 0.769 1.471 2.609", "O -1.008 1.104 0.803", "O 1.850 0.372 -0.830", "O -1.761 3.331 0.023", "H 0.436 -1.181 -3.706", "H -1.939 -1.314 -3.258", "H -0.740 0.823 -3.069", "H -0.636 -3.480 -0.190", "H 0.651 -3.257 -2.223", "H 1.640 -2.586 -0.112", "H 2.145 0.354 0.131", "H 0.650 -1.126 2.722", "H -1.359 2.040 0.438", "H -0.306 1.222 1.535", "H 0.825 -0.273 -0.982", "H 1.698 1.306 -1.058", "H -1.606 3.456 -0.929", "H -2.717 3.456 0.145"], "intermediate 2": ["F 1.147 2.125 -0.211", "Si -0.450 1.849 0.201", "F -2.038 1.537 0.616", "F -0.627 3.399 0.634", "N 0.129 0.616 1.453", "Si 1.481 1.260 2.532", "Si -1.156 -0.333 2.363", "O 1.155 -1.886 -2.379", "S 0.708 -2.264 -1.042", "O 1.240 -3.757 -0.788", "O -0.731 -2.424 -0.912", "O 1.306 -1.431 0.002", "O 0.958 0.772 -3.078", "O -0.757 1.284 -1.362", "O -2.449 -0.452 -1.856", "H 1.296 2.716 2.639", "H 1.281 0.601 3.838", "H 2.756 0.872 1.908", "H -0.386 -1.346 3.113", "H -1.822 0.608 3.279", "H -2.053 -0.977 1.394", "H 1.143 -0.181 -2.898", "H 2.212 -3.801 -0.868", "H 0.615 -0.117 0.869", "H 1.801 1.235 -2.949", "H 0.016 1.135 -2.085", "H -1.560 0.606 -1.564", "H -3.255 -0.398 -1.317", "H -1.961 -1.244 -1.531"], "saddle 2": ["F 0.969 2.250 0.167", "Si -0.635 1.795 0.341", "F -2.221 1.305 0.551", "F -1.011 3.276 0.885", "N -0.079 0.493 1.539", "Si 1.075 1.138 2.824", "Si -1.355 -0.656 2.191", "O 1.359 -1.380 0.079", "S 1.019 -2.094 -1.151", "O 1.727 -3.530 -1.047", "O 1.629 -1.533 -2.343", "O -0.415 -2.348 -1.274", "O 1.276 1.190 -2.827", "O -0.719 1.367 -1.282", "O -2.141 -0.412 -2.086", "H 0.737 2.553 3.045", "H 0.800 0.333 4.031", "H 2.444 0.929 2.326", "H -0.578 -1.669 2.934", "H -2.215 0.117 3.104", "H -2.063 -1.274 1.062", "H 1.525 0.246 -2.707", "H 1.414 -4.020 -0.263", "H 0.531 -0.136 0.951", "H 2.055 1.701 -2.557", "H 0.128 1.377 -1.883", "H -1.449 0.571 -1.683", "H -2.226 -0.387 -3.054", "H -1.581 -1.202 -1.872"], "intermediate 3": ["F -0.820 1.919 0.988", "Si -1.769 0.859 0.172", "F -3.115 0.331 0.913", "F -2.594 2.099 -0.563", "N -0.812 -0.579 1.112", "Si -0.404 -0.194 2.849", "Si -1.605 -2.214 0.967", "O 0.349 -1.814 -1.795", "S 1.841 -1.338 -1.509", "O 2.612 -2.557 -1.538", "O 2.188 -0.367 -2.543", "O 1.792 -0.707 -0.167", "O 1.934 1.889 0.190", "O -1.226 0.219 -1.257", "O 1.841 2.361 -2.236", "H -0.168 -1.495 3.512", "H 0.820 0.626 2.853", "H -1.564 0.494 3.441", "H -0.523 -3.215 1.039", "H -2.516 -2.332 2.123", "H -2.335 -2.281 -0.310", "H -0.285 -1.042 -1.698", "H 1.867 2.208 -0.836", "H 1.923 0.879 0.127", "H 1.099 2.145 0.633", "H 0.968 2.666 -2.534", "H -1.523 0.674 -2.062", "H 1.908 1.418 -2.518", "H 0.117 -0.651 0.646"], "saddle 3": ["F -0.096 2.782 -2.122", "Si -0.676 1.390 -1.424", "F -2.228 1.857 -1.247", "F -0.713 0.680 -2.912", "N -0.991 -0.376 -0.683", "Si -2.294 -0.435 0.597", "Si -1.240 -1.707 -1.911", "O 2.778 0.911 0.265", "S 2.536 -0.266 -0.792", "O 3.861 -0.723 -1.128", "O 1.769 0.319 -1.883", "O 1.725 -1.275 -0.072", "O 0.213 1.008 2.697", "O 0.106 1.769 0.036", "O 1.211 -1.236 2.467", "H -1.936 -1.557 1.488", "H -3.554 -0.709 -0.122", "H -2.339 0.837 1.331", "H -0.012 -1.912 -2.692", "H -2.426 -1.382 -2.719", "H -1.522 -2.903 -1.082", "H 1.911 1.369 0.390", "H 1.460 -1.310 1.488", "H 0.114 1.348 1.775", "H 0.826 1.616 3.141", "H 0.528 -1.908 2.646", "H 0.324 2.715 0.080", "H 0.771 -0.254 2.601", "H -0.106 -0.649 -0.213"], "intermediate 4": ["F 2.859 -0.045 -0.229", "Si 1.453 -0.934 -0.067", "F 1.974 -1.523 1.441", "F 2.082 -2.217 -0.932", "N 0.829 -0.084 -1.739", "Si 0.744 1.737 -1.751", "Si -0.679 -0.832 -2.431", "O -0.274 2.063 2.359", "S 0.820 1.158 2.116", "O 0.624 0.510 0.764", "O 2.147 1.683 2.272", "O 0.611 -0.026 3.147", "O -2.606 1.297 0.961", "O -2.170 -1.180 1.286", "O -0.095 -1.746 0.078", "H 0.900 2.121 -3.172", "H 1.819 2.333 -0.946", "H -0.603 2.110 -1.279", "H -0.491 -2.282 -2.602", "H -0.825 -0.197 -3.765", "H -1.831 -0.455 -1.598", "H 1.162 -0.796 2.859", "H -1.857 1.719 1.433", "H -2.374 -0.169 1.144", "H -2.472 1.522 0.025", "H -2.050 -1.323 2.241", "H -1.245 -1.413 0.793", "H 1.586 -0.321 -2.398", "H -0.037 -2.709 -0.010"], "saddle 4": ["F 0.079 -0.838 3.109", "Si -0.072 0.142 1.826", "F 0.284 1.576 2.572", "F -1.682 0.509 1.876", "N -0.630 1.837 -0.440", "Si -0.618 3.458 0.208", "Si 0.404 1.316 -1.747", "O -2.777 -0.946 -0.217", "S -1.746 -1.981 0.395", "O -0.486 -1.178 0.646", "O -2.286 -2.516 1.612", "O -1.486 -2.896 -0.684", "O 1.092 -3.006 -1.769", "O 2.583 -1.751 -0.207", "O 1.419 0.113 1.043", "H 0.766 3.785 0.619", "H -1.553 3.542 1.351", "H -1.039 4.470 -0.802", "H -0.012 1.908 -3.049", "H 1.778 1.784 -1.456", "H 0.359 -0.154 -1.885", "H 2.077 -1.004 0.304", "H 1.086 -2.576 -2.639", "H 0.162 -2.975 -1.454", "H -2.996 -0.252 0.440", "H 1.928 -2.268 -0.861", "H 2.922 -2.386 0.448", "H -1.580 1.462 -0.519", "H 2.027 0.828 1.281"], "the products' complex": ["F -0.797 2.436 1.407", "Si -1.315 1.438 0.118", "F -2.725 2.256 0.091", "F -1.848 0.468 -1.148", "N 0.672 -0.478 -2.160", "Si -0.525 -0.667 -3.538", "Si 2.432 -0.841 -2.472", "O -0.240 -1.838 0.100", "S -1.292 -1.447 1.038", "O -1.206 0.128 1.193", "O -1.000 -1.909 2.406", "O -2.630 -1.795 0.613", "O 0.623 -0.697 3.964", "O 0.371 1.756 3.734", "O -0.001 1.873 -0.808", "H 0.258 -1.284 -4.631", "H -0.979 0.683 -3.907", "H -1.595 -1.565 -3.078", "H 2.838 0.038 -3.585", "H 3.143 -0.537 -1.217", "H 2.495 -2.270 -2.832", "H 0.337 -1.065 -1.354", "H -0.009 -1.178 3.315", "H 1.536 -0.933 3.719", "H 0.506 0.365 3.854", "H -0.183 2.113 4.447", "H -0.084 1.993 2.894", "H 0.574 0.495 -1.774", "H 0.644 2.460 -0.386"], "saddle 5": ["F 1.044 1.362 0.918", "Si 1.464 -0.086 0.276", "F 1.458 -0.760 1.826", "F 3.080 -0.020 0.158", "N 1.239 0.711 -1.486", "Si -0.264 1.673 -1.925", "Si 1.714 -0.436 -2.838", "O -3.588 -0.541 -0.268", "S -2.275 -0.906 0.214", "O -1.314 0.190 0.320", "O -2.317 -1.687 1.467", "O -1.698 -1.882 -0.908", "O -0.754 -0.810 3.321", "O -0.772 1.706 3.163", "O 0.907 -1.517 -0.393", "H 0.193 2.482 -3.080", "H -0.654 2.558 -0.821", "H -1.297 0.729 -2.375", "H 2.894 -1.211 -2.424", "H 2.049 0.448 -3.976", "H 0.543 -1.264 -3.166", "H -0.702 -1.860 -0.851", "H -1.410 -1.178 2.628", "H -0.844 0.235 3.311", "H 0.143 -0.969 2.936", "H -1.639 2.081 2.936", "H -0.227 1.817 2.361", "H 1.975 1.436 -1.482", "H 1.049 -2.303 0.160"], "intermediate 5": ["F 1.311 0.901 1.128", "Si 1.239 -0.474 0.168", "F 1.273 -1.503 1.470", "F 2.889 -0.538 -0.049", "N 1.151 0.700 -1.412", "Si -0.307 1.801 -1.477", "Si 1.453 -0.083 -3.032", "O -2.868 -0.835 -0.251", "S -1.683 -1.459 0.299", "O -0.535 -0.418 0.112", "O -1.797 -1.735 1.741", "O -1.259 -2.667 -0.432", "O -2.032 0.117 3.489", "O -0.602 1.987 2.715", "O 1.134 -1.960 -0.990", "H 0.127 2.931 -2.331", "H -0.665 2.299 -0.143", "H -1.390 1.064 -2.148", "H 2.715 -0.838 -2.982", "H 1.571 1.049 -3.981", "H 0.279 -0.900 -3.377", "H 0.253 -2.448 -0.900", "H -1.950 -0.634 2.796", "H -1.414 0.934 3.165", "H -1.684 -0.218 4.335", "H -1.118 2.594 2.159", "H 0.087 1.614 2.123", "H 1.962 1.322 -1.268", "H 1.861 -2.603 -0.927"], "saddle 6": ["F 2.892 0.254 0.471", "Si 1.433 0.530 1.174", "F 1.866 1.813 2.053", "F 1.581 -0.796 2.102", "N 0.548 -2.080 -0.559", "Si 1.686 -3.277 -0.040", "Si -1.169 -2.104 -0.355", "O 1.612 0.136 -2.326", "S 1.234 1.394 -1.707", "O 0.037 1.988 -2.334", "O 0.692 1.040 -0.249", "O 2.308 2.353 -1.561", "O -1.976 2.442 1.137", "O -0.304 0.548 1.806", "O -2.288 1.980 -1.386", "H 1.225 -3.820 1.261", "H 1.798 -4.422 -0.987", "H 3.035 -2.680 0.093", "H -1.488 -2.413 1.061", "H -1.848 -3.135 -1.192", "H -1.726 -0.786 -0.732", "H -2.800 2.417 1.655", "H -1.322 1.948 -1.772", "H 0.882 -1.467 -1.312", "H -1.599 3.327 1.286", "H -0.468 0.262 2.721", "H -0.947 1.289 1.564", "H -2.679 1.091 -1.487", "H -2.214 2.171 -0.384"], "intermediate 6": ["F -0.941 -2.683 -0.126", "Si 0.251 -1.719 0.408", "F 1.264 -1.154 -0.760", "F 1.258 -3.033 0.656", "N 0.367 -1.136 2.020", "Si 1.634 -1.794 3.048", "Si -0.720 0.078 2.675", "O -2.160 1.461 -1.012", "S -2.039 0.023 -0.888", "O -0.833 -0.245 -0.013", "O -1.688 -0.577 -2.291", "O -3.200 -0.691 -0.441", "O -0.012 0.842 -3.723", "O 0.153 2.898 -0.386", "O 1.590 1.354 -1.716", "H 1.725 -0.922 4.244", "H 1.342 -3.173 3.506", "H 2.951 -1.767 2.371", "H -0.557 0.044 4.149", "H -2.137 -0.224 2.380", "H -0.397 1.451 2.219", "H 1.051 1.220 -2.560", "H -1.047 -0.007 -2.834", "H 0.374 0.309 -4.440", "H -0.420 1.612 -4.156", "H 1.025 2.024 -1.110", "H 0.322 2.839 0.569", "H -0.735 2.495 -0.518", "H 1.578 0.475 -1.270"]}, "run_times": ["search by a learned potential (OrbMol-v2) plus a model of solvation (29 atoms): 583 s on 32 vCPUs (AMD EPYC).", "convergence of saddles, with the descents to their ends, by B3LYP-D4 in C-PCM water, in PySCF, 15 runs (29 atoms): 483 to 1,427 s each on 16 vCPUs (AMD EPYC, Intel Xeon).", "relaxation of the lowest candidates by B3LYP-D4 in C-PCM water, in PySCF, 9 runs (29 atoms): 438 to 934 s each on 16 vCPUs (AMD EPYC, Intel Xeon).", "vibrations by B3LYP-D4 in C-PCM water, in PySCF, 15 runs (29 atoms): 893 to 1,466 s each on 32 vCPUs (AMD EPYC, Intel Xeon).", "def2-TZVPD single points in PySCF, in four functionals in SMD water, and in ωB97M-V also in C-PCM and a vacuum, 20 runs (29 atoms): 698 to 1,158 s each on 8 vCPUs (AMD EPYC, Intel Xeon).", "search by a learned potential (OrbMol-v2) plus a model of solvation, 2 runs (13 to 16 atoms): 105 to 403 s each on 16 vCPUs (AMD EPYC).", "relaxation of the lowest candidates by B3LYP-D4 in C-PCM water, in PySCF, 5 runs (7 to 16 atoms): 51 to 310 s each on 4 vCPUs (AMD EPYC, Intel Xeon).", "vibrations by B3LYP-D4 in C-PCM water, in PySCF, 2 runs (13 to 16 atoms): 154 to 191 s each on 16 vCPUs (Intel Xeon).", "search by a learned potential (OrbMol-v2) plus a model of solvation, 3 runs (7 to 10 atoms): 133 to 242 s each on 4 vCPUs (AMD EPYC).", "vibrations by B3LYP-D4 in C-PCM water, in PySCF, 3 runs (7 to 10 atoms): 86 to 216 s each on 4 vCPUs (AMD EPYC).", "def2-TZVPD single points in PySCF, in four functionals in SMD water, and in ωB97M-V also in C-PCM and a vacuum, 5 runs (7 to 16 atoms): 83 to 279 s each on 4 vCPUs (AMD EPYC)."]}